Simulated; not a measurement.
{"formula": "CrV2O4", "space_group": "I4_1/a", "property": "electric field gradients and quadrupole couplings", "method": {"name": "r²SCAN+U (U = 1 eV on Cr and 1 eV on V)", "program": "dft", "known_error": "In our tests on 74 crystals, none a known magnet or with a U, 83 quadrupole couplings lay typically 10% from the measured ones, but small ones can be far off, and in four salts with nearly degenerate d orbitals Fe's Mössbauer splittings were mostly 1.6 to 3 times too large."}, "notes": ["The gradients are for atoms at rest. Vzz is the tensor's principal value of largest size. A coupling is the size of eQVzz/h, for the isotope's tabulated quadrupole moment Q (Stone, IAEA, INDC(NDS)-0833, 2021).", "The gradients are those of the magnetic state, whose order, uneven filling of the orbitals or slight distortion can give a site a gradient or an asymmetry that the structure's symmetry forbids. Where it makes a site's atoms differ, the largest is given. An NQR line leaves out the hyperfine field of that order, which would split it.", "The remaining notes are on the crystal's structure and ground state.", "In our tests on oxides, the gap in r²SCAN with a U missed measured ones by 0.5 eV on average, and was about as often too wide as too narrow.", "r²SCAN+U can choose the wrong magnetic order, or give one to a crystal that really has none.", "With a U, an order of the d orbitals can distort a crystal far more than it really does."], "caution": "The crystal's structure or ground state is in some doubt; see the notes after the results.", "structure": {"origin_choice": 2, "cell": {"a": 6.314, "c": 7.484}, "sites": [["Cr", "4a", 0, 0.25, 0.125], ["V", "8d", 0, 0, 0.5], ["O", "16f", 0.0067, 0.044, 0.7653]], "relaxed_in": "r²SCAN+U (U = 1 eV on Cr and 1 eV on V)", "starting_structure": "a calculated one from the Open Quantum Materials Database"}, "values": {"sites": {"Cr": {"Vzz_1e21_V_per_m2": -3.65, "asymmetry": 0.0, "isotope": "53Cr", "quadrupole_coupling_size_MHz": 13.3, "highest_NQR_line_MHz": 6.63}, "V": {"Vzz_1e21_V_per_m2": -6.43, "asymmetry": 0.48, "Vzz_axis": "at 68° to its shortest bond (to O)", "isotope": "51V", "quadrupole_coupling_size_MHz": 8.08, "highest_NQR_line_MHz": 1.69}, "O": {"Vzz_1e21_V_per_m2": -1.25, "asymmetry": 0.37, "isotope": "17O", "quadrupole_coupling_size_MHz": 0.773, "highest_NQR_line_MHz": 0.226}}}, "ground_state": {"method": "r²SCAN+U", "program": "dft", "energy_above_hull_meV_per_atom": 94, "magnetic_order": "ferromagnetic"}, "notes_on_the_results": {"notes": ["By Löwdin's projections, V's d orbitals hold 3.33 electrons, and dxy + dx²−y² − (dxz + dyz)/2 − dz² is −0.45, with z along the axis of Vzz. These counts move charge from anions to cations, so they compare only between sites with like neighbours, and to about 0.03 electron. A positive imbalance makes Vzz more positive, but uneven p orbitals, which aren't counted, often outweigh it.", "The remaining notes are on the crystal's structure and ground state.", "The crystal's structure is within 0.1 Å of space group I4_1/amd.", "The crystal's relaxation began in space group I4_1/amd with 14 atoms in the primitive cell, and didn't keep that symmetry.", "Another structure of this formula, one built by analogy in space group Imma, lies 62 meV per atom below the crystal.", "The lowest calculated mixture of competing phases rests on the fitted energy of Cr, with which that metal's compounds are usually off by 0.1 eV for each of its atoms, and seldom by over 0.3. Alloys and other metal-rich compounds of Cr are left out in r²SCAN+U, and one of them might lower the mixture.", "The electrons with a U may settle in several states, and this is the lowest that a search found in this cell."]}, "run_times": {"this_property": ["r²SCAN+U single point with electric field gradients (14 atoms, 288 k-points, spin-polarised): 14 s on 16 vCPUs (AMD EPYC).", "r²SCAN+U single point (14 atoms, 288 k-points, spin-polarised): 25 s on 16 vCPUs (Intel Xeon).", "Together these used 10 vCPU-minutes."]}}